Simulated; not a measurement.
{"formula": "Cr3RhIr2", "space_group": "Imma", "property": "Bader charges", "method": {"name": "r²SCAN, with Bader's analysis of the density", "program": "our DFT code", "known_error": "In our tests on over 100 crystals, our DFT code's and VASP's mean charges of an element differed by 0.01 e in the median, and by about 0.3 e at most, in perchlorates, where our DFT code's match a calculation with all the electrons."}, "notes": ["Sites are numbered by element in the order of the structure's list, and are given only where an element's atoms differ by 0.05 e or more.", "A Bader charge is not an oxidation state: in a salt it's usually smaller, and in an alloy it also counts how the atoms share the space.", "Our own script averages the atoms' charges, and gives any maximum of the density on a bond between two like atoms of a non-metal or metalloid to those atoms.", "Electrons between the atoms, as in an electride, count as an atom's unless the density has a maximum there.", "The values leave out spin–orbit coupling.", "The remaining notes are on the crystal's structure and ground state.", "r²SCAN puts the magnetic metals Cr, Fe and Co too low in energy beside many of their compounds, so one that has been made can seem unstable, most of all where that element is among its competing phases.", "r²SCAN can give a metal moments that are too large, or that the real one lacks, and can choose the wrong order.", "r²SCAN's large moments on Cr made several metals' volumes over 5% too large in our tests."], "values": {"mean_charges_e": {"Cr": 0.91, "Rh": -0.73, "Ir": -0.99}, "charges_of_unlike_sites_e": {"Ir1": -0.97, "Ir2": -1.02}, "mean_basin_volumes_Å3": {"Cr": 9.8, "Rh": 16.3, "Ir": 18.0}}, "structure": {"cell": {"a": 3.843, "b": 7.376, "c": 11.527}, "sites": [["Cr", "4a", 0, 0, 0], ["Cr", "8h", 0, 0, 0.3336], ["Rh", "4e", 0, 0.25, 0.833], ["Ir", "4e", 0, 0.25, 0.166], ["Ir", "4e", 0, 0.25, 0.501]], "relaxed_in": "r²SCAN", "starting_structure": "a calculated one from the Alexandria database"}, "ground_state": {"method": "r²SCAN", "program": "our DFT code", "energy_above_hull_meV_per_atom": 13, "magnetic_order": "antiferromagnetic"}, "run_times": {"this_property": ["Our DFT code, r²SCAN single point with Bader charges (24 atoms, 270 k-points, spin-polarised): 69 s on 16 vCPUs (AMD EPYC)."]}}